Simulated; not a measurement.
{"title": "Electromigration: the electrons' wind on Al as it jumps into a vacancy of Al3Ni", "method": "Plane-wave PAW DFT, at 570 eV with a Fermi–Dirac smearing of 0.1 eV and no spin–orbit coupling, in a cell of 128 sites at the cold lattice. r²SCAN relaxed this named jump's ends, from shaken starts, and its path, by a nudged elastic band of five images that also tried three routes to the side, and searched its start and top for lower electronic states. Other routes through the crystal weren't searched here. On a spline through that band, and with no further relaxation, 9 images gave self-consistent Hamiltonians on 4×4×4 k-points, which the program projected on s, p and d orbitals on 2×2×2. The highest energy is that of a parabola through the top three. The wind is from our own script, and not from that program. It sets each Hamiltonian into the infinite crystal, solves for the scattered waves at the Fermi level (broadened by 0.06 eV) to all orders, fills them as a current would with one relaxation time for all, and sums their work on the atom and its yielding neighbours. Between images it interpolates the Hamiltonians by a cubic, and takes more points of that wherever the force peaks. PBEsol, RPBE and LAK take the same path, scaled to each one's own volume of the crystal, and start from the same spin state. This is a jump in the bulk, whereas atoms in a thin line mostly move along its boundaries and faces. LAK's energies aren't given.", "our tests": "From cells of 64 sites to ones of 108 or 125, r²SCAN's K changed by 1 to 11% for the own atoms of Al, Cu and Mo, by 9 µΩ·cm (over half of a value near zero) for Rh's, and by 40% for Ni in NiAl. From about 100 sites to twice as many, it changed by 7% for that jump and by 4% for one of Al in CuAl2. Twice as many images changed it by 2% or less for Mn in Cu and Nb in Al3Nb, by 3 and 12 µΩ·cm (17% and nearly all, of values near zero) for Ir in IrAl and Rh in RhSi, and by 6 to 48% for Co in Cu, Rh, Ir, W and Co2Si, whose electronic state seems to switch on the way. A band of 11 images changed it by at most 5% in five crooked jumps, and twice the broadening raised Mo's by 11%. On unrelaxed jumps in PBEsol, a rough second route through the program's own linear response gave the force at the top within about 15% in Cu and Al and 35% in Mo. The single relaxation time is untested, and matters most where electrons and holes nearly cancel.", "lab check": "This method missed its lab check. Against 14 firmly measured effective charges times resistivities, nearly all in noble or simple metals, the main method had the wrong sign in 1 (sodium, whose cold cell distorted), and erred by a factor of 1.7 on average, with a wrong sign counted as tenfold. Against 14 less certain ones it had the wrong sign in 4, and the factor was 3.3. In transition metals its sign was wrong in 3 of 4. Most measurements include the direct force, and laboratories differ severalfold. We found none for Ru, Mo, Rh, Ir, W or a compound.", "host": {"formula": "Al3Ni", "structure": "space group Pnma", "space group": "Pnma (62)", "a, b and c in r²SCAN, Å": [6.581, 7.308, 4.77]}, "jump": {"sites": "from the Al site 8d to another", "length, Å": 2.73, "in units of a, b and c": [0.16, 0.11, 0.5], "its path, in r²SCAN": "With its copies this jump leads only along chains. By itself it then carries matter only that way, so K along the jump needn't be that of the drift."}, "result": {"about": "K is the current's work over the whole jump, divided by the jump's length, the charge e and the current density. It's negative where the atom is pushed along the electrons' flow, towards the anode, and K over the metal's resistivity is the wind's part of this jump's effective charge Z*. The field's direct force isn't in it. An element's measured Z* combines all the jumps that carry it through the crystal, and a solute's also has the flow of vacancies around it.", "the wind's coefficient K, in µΩ·cm, for a current along the jump": {"r²SCAN": -18, "PBEsol": -16, "RPBE": -18, "LAK": -18}, "K with the Fermi level 0.05 eV lower and higher, in r²SCAN": [-19, -14], "direction": "The direction is uncertain, as a value lies within 20 µΩ·cm of zero or changes sign with the Fermi level. K's real sign may be the opposite, since this method often had the wrong sign against the few, uncertain measurements in transition metals.", "K for other currents, over the jump's length in their direction, in r²SCAN": {"along c": 13}, "the size of its mean force at 10 MA/cm², in r²SCAN, eV/µm": 0.018, "the highest energy over the start, with no current, eV": {"r²SCAN": 0.37, "PBEsol": 0.33, "RPBE": 0.31}, "rates": {"about": "The common logarithm of (kT/h) exp(−E/kT), per second, for this jump once the vacancy is there, with the highest energy as E. The prefactor is assumed, so it may be a power of ten or two off. In our tests, larger cells changed such barriers by up to 7%, or by up to about 2.5 powers of ten at 105 °C.", "105 °C": {"r²SCAN": 8.0, "PBEsol": 8.5, "RPBE": 8.8}, "400 °C": {"r²SCAN": 10.4, "PBEsol": 10.7, "RPBE": 10.8}}}, "along the path, in r²SCAN": {"the atom's progress along the jump at each image, Å": [0.18, 0.42, 0.7, 1.03, 1.37, 1.7, 2.02, 2.31, 2.58], "energy at each image, eV": [0.0, 0.06, 0.16, 0.28, 0.36, 0.35, 0.25, 0.08, 0.0], "K in each stretch between images, µΩ·cm": [81, 7, -79, -102, -49, -9, 10, 20], "its nearest atoms in r²SCAN, Å": {"at the start": ["1 Ni at 2.41", "1 Ni at 2.48", "1 Ni at 2.50", "1 Al at 2.69", "1 Al at 2.79", "1 Al at 2.81", "1 Al at 2.84", "1 Al at 2.88"], "at the top": ["1 Ni at 2.33", "1 Ni at 2.48", "1 Al at 2.64", "1 Al at 2.66", "1 Al at 2.72"]}, "the whole defect's resistivity, µΩ·cm per at.%": {"by our script, with Ziman's formula, along the jump": {"at the start": 24.6, "at the middle image": 28.1}, "at the start, as a mean over directions": {"by that formula": 21.4, "by the program's own solver, in r²SCAN": 20.3}}}, "series": ["The electrons' wind on the host atoms in conductors for wiring"], "structures, in r²SCAN": {"crystal": {"primitive vectors, Å": [[0.0, 0.0, 4.7698], [6.5805, 0.0, 0.0], [0.0, 7.3082, 0.0]], "atoms, Å": ["Al 0.0608 1.8271 4.3688", "Al 1.1233 3.2417 1.7423", "Al 1.1233 0.4124 1.7423", "Al 2.1669 4.0666 4.1272", "Al 4.4136 3.2417 0.6427", "Al 5.4572 6.8958 3.0276", "Al 4.4136 0.4124 0.6427", "Al 5.4572 4.0666 3.0276", "Al 2.1669 6.8958 4.1272", "Al 3.3511 1.8271 2.786", "Al 6.5197 5.4812 0.4011", "Al 3.2294 5.4812 1.9838", "Ni 5.7259 1.8271 2.1173", "Ni 2.4356 1.8271 0.2676", "Ni 0.8546 5.4812 2.6526", "Ni 4.1449 5.4812 4.5022"], "supercell, in primitive vectors": [[0, -2, 0], [-2, -1, -1], [2, 1, -1]]}, "the jump's two sites, Å": [[1.1233, 3.2417, 1.7423], [2.1669, 4.0666, 4.1272]], "the atom and its nearest at the start, from its first site": ["Al 0.066 0.02 0.173", "Ni -0.292 2.288 0.897", "Ni 1.312 -1.402 -1.428", "Ni -1.975 -1.408 0.379", "Al -2.243 0.844 1.273", "Al 2.282 -1.377 1.129", "Al 1.034 0.831 -2.338", "Al 0.008 -2.816 0.032", "Al -1.05 -1.363 -2.094", "Al 2.073 2.107 0.35", "Al -1.205 2.248 -1.321", "Al -1.036 -1.38 2.621", "Al 3.3 0 -1.08", "Al -3.304 0.001 -1.097", "Ni 1.299 -1.516 3.312", "Al -1.142 2.221 3.361", "Ni 3.015 2.239 -1.975", "Al 1.065 3.601 2.393", "Al -2.242 0.828 -3.476", "Al 1.042 -3.7 2.408"], "the atom and its nearest at the top, from its first site": ["Al 0.431 0.187 1.497", "Ni -0.282 2.332 0.919", "Ni 1.249 -1.447 3.174", "Al 2.344 -1.565 1.024", "Al -1.19 -1.552 2.691", "Al -2.201 0.838 1.241", "Al 2.083 2.159 0.313", "Ni -1.988 -1.419 0.397", "Al 0.042 0.04 4.614", "Al -1.141 2.242 3.354", "Al -0.005 -2.778 0.04", "Al 3.124 0.02 3.603", "Ni 1.342 -1.445 -1.439", "Ni 3.093 2.279 2.754", "Al 1.084 3.627 2.4", "Al 0.984 0.814 -2.216", "Al -1.243 2.243 -1.28", "Al 3.291 -0.014 -1.078", "Al 4.349 0.82 1.291", "Al 1.03 -3.718 2.406", "Al -1.015 -1.288 -2.038"]}, "run_times": ["r²SCAN relaxation of the perfect crystal (16 atoms): 66 s on 8 vCPUs (AMD EPYC).", "r²SCAN relaxations and nudged elastic band in the DFT code (127 atoms): 5,178 s on 16 vCPUs (Intel Xeon 6975P-C).", "r²SCAN single points along a jump, with their models in local orbitals, in the DFT code (127 atoms): 6,928 s on 32 vCPUs (Intel Xeon).", "PBEsol stresses of the perfect crystal, for its volume, in the DFT code (16 atoms): 97 s on 8 vCPUs (AMD EPYC).", "PBEsol single points along a jump, with their models in local orbitals, in the DFT code (127 atoms): 4,864 s on 32 vCPUs (AMD EPYC 9755).", "RPBE stresses of the perfect crystal, for its volume, in the DFT code (16 atoms): 182 s on 8 vCPUs (Intel Xeon).", "RPBE single points along a jump, with their models in local orbitals, in the DFT code (127 atoms): 3,177 s on 32 vCPUs (Intel Xeon).", "LAK stresses of the perfect crystal, for its volume, in the DFT code (16 atoms): 187 s on 8 vCPUs (Intel Xeon).", "LAK single points along a jump, with their models in local orbitals, in the DFT code (127 atoms): 4,928 s on 32 vCPUs (AMD EPYC 9755).", "r²SCAN residual resistivity in the DFT code (127 atoms): 1,225 s on 16 vCPUs (Intel Xeon 6975P-C)."]}